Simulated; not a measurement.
{"material": "amorphous La₅₃Ti₃₃Si₁₄ oxide", "nominal_atomic_percent": {"La": 19.38, "O": 63.44, "Si": 5.12, "Ti": 12.07}, "how_its_cells_were_made": "The learned potential PET-MAD-S 1.6 cooled 6 melts of about 99 atoms (starting temperature 3500 to 4000 K) at 77 to 89 K/ps, with its pressure corrected to DFT's, to 45% of their starting temperature, and then to 300 K in a few ps. VASP, in r²SCAN+rVV10 without spin, then relaxed each glass's atoms and volume at 0 K. Springs kept the hot anions from pairing. So fast a quench leaves more disorder than a real glass has, and the composition may really crystallise or unmix.", "cell": "Number 3 of 6. One cell's values scatter about the glass's.", "atoms_in_the_cell": {"La": 20, "O": 64, "Si": 5, "Ti": 12}, "structure": {"method": "A learned potential's quench, last relaxed in r²SCAN+rVV10 by our DFT code.", "cubic_cell_side_angstrom": 11.387, "positions_angstrom": {"La": [[3.75, 10.73, 9.89], [3.1, 6.3, 8.78], [7.04, 0.44, 8.34], [1.2, 0.83, 1.01], [0.26, 9.27, 9.41], [4.35, 6.58, 4.13], [6.6, 9.33, 3.2], [6.84, 5.44, 1.22], [11.36, 1.27, 7.25], [8.5, 6.75, 4.48], [9.66, 2.98, 2.23], [5.68, 8.67, 7.05], [6.12, 1.44, 1.7], [7.66, 2.54, 5.21], [0.37, 7.61, 6.11], [8.57, 7.36, 9.29], [2.84, 4.65, 0.93], [1.92, 8.77, 1.37], [9.95, 10.92, 3.78], [3.96, 2.12, 6.63]], "O": [[8.23, 0.28, 10.47], [10.03, 2.94, 6.24], [4.91, 10.93, 3.17], [1.56, 10.69, 7.79], [2.3, 5.66, 3.08], [3.51, 3.77, 9.94], [7.66, 9.48, 8.11], [7.22, 6.73, 7.4], [1.58, 7.72, 8.15], [9.36, 9.18, 11.22], [4.57, 8.07, 9.23], [4.94, 8.91, 4.88], [3.03, 0.14, 5.5], [6.57, 5.06, 5.2], [7.51, 3.28, 1.56], [8.37, 1.27, 3.42], [4.04, 1.44, 0.04], [1.86, 7.03, 10.99], [3.77, 4.14, 4.87], [6.96, 8.07, 11.17], [0.35, 5.22, 0.69], [1.72, 10.39, 11.0], [5.92, 3.08, 10.75], [2.18, 10.98, 2.99], [2.39, 9.11, 5.69], [3.3, 8.46, 3.07], [5.43, 2.35, 3.82], [8.97, 0.01, 6.47], [8.94, 8.88, 2.54], [4.85, 4.56, 2.43], [10.56, 0.08, 9.21], [0.07, 4.23, 3.4], [6.08, 4.01, 8.0], [10.69, 6.92, 10.08], [0.34, 0.01, 5.26], [4.1, 10.41, 7.5], [2.91, 2.89, 2.78], [0.1, 1.36, 3.04], [6.42, 7.01, 3.02], [6.12, 1.45, 6.51], [8.32, 2.45, 9.12], [4.73, 1.52, 8.93], [9.88, 5.91, 6.31], [4.68, 6.23, 0.07], [1.54, 2.81, 11.32], [11.05, 7.69, 1.34], [11.01, 2.66, 9.29], [7.57, 8.95, 5.44], [4.12, 9.15, 0.4], [10.34, 1.59, 0.41], [4.55, 6.42, 6.71], [10.11, 8.59, 7.79], [6.03, 10.4, 10.07], [1.06, 5.12, 5.7], [2.02, 2.29, 8.15], [10.86, 6.77, 3.94], [11.04, 10.19, 1.68], [9.2, 5.68, 2.06], [7.08, 10.72, 1.33], [1.11, 5.07, 9.56], [10.13, 9.06, 5.25], [7.76, 5.24, 10.22], [9.01, 4.32, 4.31], [1.66, 2.48, 5.2]], "Si": [[0.52, 6.11, 10.72], [4.46, 2.47, 10.23], [10.02, 8.97, 1.32], [4.3, 3.43, 3.48], [2.68, 10.35, 6.67]], "Ti": [[3.6, 10.04, 4.01], [1.45, 0.92, 4.24], [9.76, 1.4, 10.12], [5.12, 7.93, 10.96], [8.94, 9.58, 6.62], [6.11, 5.46, 6.85], [1.73, 4.27, 4.26], [7.14, 3.75, 9.5], [10.91, 6.02, 2.34], [1.33, 3.21, 9.58], [7.52, 10.1, 11.12], [10.48, 4.47, 5.42]]}}, "density": {"method": "The volume that VASP's r²SCAN+rVV10 gave after the learned potential's quench.", "known_error": "It was 4% from the measured density (root mean square) in 45 oxide glasses and dense films.", "g_per_cm3": 5.08}, "thermal_conductivity": {"method": "Calculated by the harmonic theory of Allen and Feldman, in r²SCAN+rVV10 without spin, by our plane-wave PAW DFT code. That relaxed the cell's atoms again at its volume, to 0.003 eV/Å, and found its force constants by perturbation theory, at 500 eV and Γ. They were interpolated to 4×4×4 wavevectors, with the long-ranged forces of the Born charges. A mode's diffusivity sums its couplings to the others by the heat flux, and we gave that sum's delta function a Gaussian's standard deviation of 1 meV, which is four spacings of the lower half of the modes. The modes have Bose–Einstein statistics, and the structure is frozen at every temperature. Anharmonicity, the long free paths of sound waves, any electrons' heat and a film's interfaces are left out.", "known_error": "It usually reads low, and it failed its check on films. For about 55 bulk oxide glasses at room temperature, it gave a median 0.8 of the measured value, and 0.65 to 1.1 for eight in ten. About a quarter of those were measured as diffusivities, which we multiplied by our own heat capacities. For 19 oxide and nitride films the median was 0.8 too, but that range was 0.5 to 1.6, and it predicted the changes between one laboratory's films no better than assuming none. In–Zn and In–Ga–Zn oxides read 0.45 to 0.75, and no oxide of Hf or Zr could be checked. Other temperatures are nearly unchecked, and the cold values can be much lower still, as Si₃N₄'s was at 100 K.", "at_300_k_w_per_m_k": 0.716, "along_x_y_and_z_at_300_k_w_per_m_k": [0.748, 0.714, 0.686], "by_temperature_w_per_m_k": {"100 K": 0.397, "150 K": 0.524, "200 K": 0.612, "250 K": 0.673, "300 K": 0.716, "400 K": 0.769, "500 K": 0.799, "600 K": 0.817}}, "dielectric_response": {"method": "Perturbation theory in r²SCAN+rVV10 by our DFT code, on a shifted 2×2×2 mesh, with the ions' part from the harmonic modes at Γ. One soft mode can dominate that part in a cell.", "known_error": "These weren't themselves checked against measurements. In 356 oxide cells both constants were a median 2% above those of a method in VASP, whose static constant erred by about 25% against measured oxides. That one was 1.6 to 1.8 times too high for five of nine films with much La or Zr, and only 0.4 to 0.6 of the four highest measured constants, those of Nb₂O₅, SrTa₂O₆, LaLuO₃ and a bismuth borate.", "electronic_dielectric_constant": 4.03, "static_dielectric_constant": 18.5, "mean_born_charges_e": {"La": 4.21, "O": -2.35, "Si": 3.25, "Ti": 4.18}}, "run_times": ["r²SCAN+rVV10 relaxation, perturbation theory with a field and Allen–Feldman sums in our DFT code (101 atoms): 723 s on 16 vCPUs (AMD EPYC)."]}